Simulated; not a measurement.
{"formula": "Rb4MgCdPb2", "space_group": "C2/m", "property": "lattice thermal conductivity", "of": {"temperature_K": 600}, "method": {"name": "the phonons' Boltzmann equation with three-phonon, four-phonon and isotope scattering, and wave-like tunnelling between branches, on forces from r²SCAN", "program": "The DFT code, phono3py 4.13 and FourPhonon 1.3, with our own scripts for the force constants", "known_error": "In our tests near 300 K, some in PBEsol, crystals that were too anharmonic for this method or had imaginary modes came out at 0.3 to 4 times the measured value."}, "notes": ["Mg and Cd are ordered here on sites with like surroundings, over which a real sample may mix them at random. The conductivity is the ordered model's. Scattering by disorder is left out, so the disordered alloy's may be several times lower, above all where it mixes unlike masses.", "Wavevectors q are in the reciprocal axes of the conventional cell. After ≡ comes the shortest equivalent one.", "The vibrations are calculated without spin–orbit coupling, which can shift them with such heavy atoms.", "The remaining notes are on the crystal's structure and ground state.", "Without spin–orbit coupling, the gap in r²SCAN of a compound of Pb, Bi or Po can be far wider than the real one, as it is in PbTe and Bi₂Te₃."], "caution": "Some of these results are doubtful; see the notes after them.", "values": {"conductivity_W_per_m_K": null}, "structure": {"cell": {"a": 8.952, "b": 11.587, "c": 6.71, "beta": 89.97}, "sites": [["Rb", "8j", 0.1413, 0.3292, 0.2537], ["Mg", "2a", 0, 0, 0], ["Cd", "2c", 0, 0, 0.5], ["Pb", "4i", 0.2567, 0, 0.2473]], "relaxed_in": "r²SCAN", "starting_structure": "a calculated one from the Open Quantum Materials Database"}, "ground_state": {"method": "r²SCAN", "program": "dft", "energy_above_hull_meV_per_atom": 0, "magnetic_order": "none"}, "notes_on_the_results": {"notes": ["The conductivity isn't settled, since in displacements as large as thermal motion's at 600 K the cubic forces are 38.3% of the harmonic ones, and we trust force constants of the lattice at rest only up to 30%. The fitted force constants give no imaginary phonon.", "Its phonons' widths are on average 9.3% of their frequencies, where we trust this perturbation theory only up to 8%. Without four-phonon scattering, whose calculated rates are unsure once they are so high, the mean width would be 5.0%. The solution itself came to 0.27 W/(m K), as a mean over directions. That and the figures below may be far off, and count as no values. In our tests, crystals that were too anharmonic mostly came out at 0.4 to 0.9 times their measured conductivities, but CuI at 4 times. The force constants were fitted to the forces in 178 randomly displaced supercells, without the long-range forces of Born charges, for which the crystal's gap in r²SCAN is too narrow.", "By direction, the solution came to 0.25 W/(m K) along a, 0.24 along b and 0.31 along c.", "The heat capacity is 0.95 MJ/(m³ K). In displacements as large as classical thermal motion's, the cubic forces are 38% of the harmonic ones. The strongest bonds set that figure, which says little of a loosely held atom. Over all the modes, most of which carry little heat, the phonons' widths are on average 9.3% of their frequencies, and would be 5.0% without four-phonon scattering. Four-phonon collisions make 21% of the scattering of those that carry the heat.", "Half of the heat is carried by phonons below 20 cm⁻¹, and nine tenths below 49, in a spectrum that reaches 277 and whose widest gap runs from 150 to 269. Half is carried by free paths of over 5.4 nm, in modes that hold 1.4% of the heat capacity. Half is carried by phonons that are faster than 1.2 km/s, and half by those that live longer than 3.9 ps. These medians follow whichever modes still carry the heat, so more scattering can raise them.", "By frequency, in steps of 10 cm⁻¹ from zero, the shares of the heat are 19, 30, 27, 9, 6, 4 and 3%, with 3% above 70. By branch, counted from the lowest at each wavevector, the first 6 carry 26, 29, 26, 3, 1 and 1%, and the other 18 together 14%.", "These are the 8 modes with the largest shares of the heat on this mesh of 1,386 wavevectors, each with its number of equivalent wavevectors, its frequency, speed and lifetime, and their joint share: branch 3 at q = (0, 1/7, 0), ×2, 10 cm⁻¹, 2.4 km/s, 19 ps, 1.7%; branch 2 at q = (1/9, 0, 0), ×2, 7 cm⁻¹, 1.7 km/s, 39 ps, 1.7%; branch 2 at q = (0, 0, 1/11), ×2, 7 cm⁻¹, 1.6 km/s, 34 ps, 1.6%; branch 3 at q = (0, 0, 1/11), ×2, 10 cm⁻¹, 2.1 km/s, 19 ps, 1.5%; branch 3 at q = (1/9, 0, 0), ×2, 10 cm⁻¹, 2.3 km/s, 18 ps, 1.4%; branch 3 at q = (0, 1/7, 1/11), ×4, 13 cm⁻¹, 2.0 km/s, 12 ps, 1.4%; branch 1 at q = (1/9, 1/7, 0), ×4, 8 cm⁻¹, 1.5 km/s, 22 ps, 1.4%; branch 2 at q = (1/9, 1/7, 0), ×4, 9 cm⁻¹, 1.5 km/s, 20 ps, 1.2%. The modes nearest Γ also stand for the longer waves that the mesh misses, so their shares, and those of the lowest frequencies, depend on the mesh. The four-phonon rates are sampled at random, so the lifetime and share of a mode that is scattered mostly that way can be far off.", "It would be 24% higher without four-phonon scattering, the same with one isotope of each element, and the same by relaxation times. Tunnelling between modes gives 27% of it, or 0.07 W/(m K), which is left out of the shares of the heat above. Our own correction for the longest sound waves, which phono3py's mesh samples poorly, gives 7% of the conductivity. In grains of 100 nm, whose walls scatter every phonon, it is 0.24 W/(m K), or 89% as much. That includes 0.07 W/(m K) of tunnelling, which was calculated again with the walls' scattering added to the modes' widths. Of the heat in those grains, tunnelling aside, half is carried below 22 cm⁻¹ and nine tenths below 51, and the lowest three branches carry 79%. With tunnelling, the conductivity within such a grain is 0.22 W/(m K) along a, 0.22 along b and 0.29 along c. Tunnelling isn't calculated again for the mean values without four-phonon scattering and with one isotope of each element, but is held at 0.07 W/(m K).", "By the fitted force constants, the lowest optical mode at Γ is 35 cm⁻¹, moving the atoms mostly along b, with 73% of its kinetic energy on Pb and 27% on Rb; and the lowest mode of the waves that double the cell, at the zone-boundary point q = (1, 0, 0) ≡ (0, 1, 0), is 20 cm⁻¹, moving the atoms mostly along b, with 63% of its kinetic energy on Pb and 37% on Rb. Under 40 cm⁻¹ the fit can be off by tens of cm⁻¹, and can hide a weak instability. A mode can be low because its atoms are heavy, so these shares needn't show which atom is held most loosely.", "At 600 K its phonons are strongly damped. Heat then also shifts their frequencies, which is left out, and can change the value by a third or more.", "A separate calculation of its harmonic spectrum, by frozen waves, found no imaginary mode at its own wavevectors."]}, "run_times": {"this_property": ["Drawing of randomly displaced supercells: 2 s on 4 vCPUs (AMD EPYC).", "r²SCAN single point, 182 runs: from 10 s (24 atoms, 18 k-points) to 2.3 min (40 atoms, 36 k-points) on 16 vCPUs, summing to 1.7 h.", "phono3py and FourPhonon, phonon Boltzmann transport with three-phonon scattering and randomly sampled four-phonon processes, after a fit of force constants to given forces (8 atoms, 1,386 three-phonon q-points): 5.8 min on 16 vCPUs (AMD EPYC).", "Together these used 29 vCPU-hours."]}}